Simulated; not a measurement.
{"formula": "HgInSeI", "space_group": "P3m1", "property": "electric field gradients and quadrupole couplings", "method": {"name": "r²SCAN+rVV10", "program": "dft", "known_error": "These runs use's own PAW data, which differ from the ground state's."}, "notes": ["The gradients are for atoms at rest. Vzz is the tensor's principal value of largest size. A coupling is the size of eQVzz/h, for the isotope's tabulated quadrupole moment Q (Stone, IAEA, INDC(NDS)-0833, 2021).", "Spin–orbit coupling is left out, which can move the gradients at and beside Hg, In and I. In our tests it moved some heavy elements' by next to nothing, and Bi's in Bi₂Se₃ by over half.", "We haven't compared a gradient at Hg with measurement, so the known error doesn't cover it.", "The remaining notes are on the crystal's structure and ground state.", "Without spin–orbit coupling, a narrow gap in r²SCAN+rVV10 of a compound of Sb, Te, Hg or Tl can be too wide as well as too narrow.", "With spin–orbit coupling a gap in r²SCAN+rVV10 is usually too narrow, so it needn't be nearer the real one than the gap without."], "structure": {"cell": {"a": 4.106, "c": 8.925}, "sites": [["Hg", "1a", 0, 0, 0], ["In", "1a", 0, 0, 0.2976], ["Se", "1b", "1/3", "2/3", 0.4328], ["I", "1c", "2/3", "1/3", 0.7971]], "relaxed_in": "r²SCAN+rVV10", "starting_structure": "a calculated one from the Alexandria database"}, "values": {"sites": {"Hg": {"Vzz_1e21_V_per_m2": -28.5, "asymmetry": 0.0, "Vzz_axis": "along c (towards a neighbouring In)", "isotope": "201Hg", "quadrupole_coupling_size_MHz": 267, "highest_NQR_line_MHz": 133}, "In": {"Vzz_1e21_V_per_m2": -10.8, "asymmetry": 0.0, "isotope": "115In", "quadrupole_coupling_size_MHz": 201, "highest_NQR_line_MHz": 33.5}, "Se": {"Vzz_1e21_V_per_m2": -11.7, "asymmetry": 0.0}, "I": {"Vzz_1e21_V_per_m2": 7.4, "asymmetry": 0.0, "isotope": "127I", "quadrupole_coupling_size_MHz": 123, "highest_NQR_line_MHz": 36.9}}}, "ground_state": {"method": "r²SCAN+rVV10", "program": "dft", "energy_above_hull_meV_per_atom": 20, "magnetic_order": "none"}, "run_times": {"this_property": ["r²SCAN+rVV10 single point with electric field gradients (4 atoms, 405 k-points): 7 s on 4 vCPUs (Intel Xeon)."]}}